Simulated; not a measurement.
{"material": "amorphous SiO₂/largely crystalline HfO₂ with an oxide layer of 50% In and 50% Nb", "family": "dipole layers between amorphous silica and largely crystalline hafnia", "design": {"dopant": "Nb", "codopant": "In", "share": 50}, "added_cations_1e14_per_cm2": {"In": 3.63, "Nb": 3.63}, "method": "Learned potentials made this structure. NEP89 quenched the two films, and PET-MAD relaxed them, and then, with every mass set to 25 u, melted the middle of the stack at 5000 K, held it at 3200 K for 4.5 ps, cooled it to 1400 K in 9 ps and then to 100 K, and relaxed it. r²SCAN at 500 eV (PAW, Γ point, dipole correction) then relaxed it for up to 12 steps, towards 0.12 eV/Å. Atoms tagged 0 stayed where the potentials put them, and those tagged 2 moved as one body. The undoped stacks' and crystalline oxides' values were calculated beforehand in the DFT code, with the same PAW files. A threshold shift is the vacuum step of a blank, which is the same stack with a layer of HfO₂, less this stack's.", "check_against_measurements": "This method missed its check: for six elements, differences between mean shifts were 0.32 V off, where 0.25 was allowed and predicting no change gives 0.44. That supports a large change's direction, and not its size. The other quantities are unchecked. No measured shift was compared for In. No measured shift was compared for Nb.", "limits": "There is no silicon channel, gate metal or fixed charge, and the layer was put at the interface by hand. The potentials have no explicit long-range electrostatics. PET-MAD's energies favour large dipoles more than r²SCAN's do, so it probably exaggerates differences between layers. The slab's free faces can set its gap. The melt's height is fixed by an assumed volume for each oxide, which the added thickness mostly repeats.", "note": "This is one small glass. Its step scatters from glass to glass by 0.6 to 1.2 V, depending on the layer, so only the mean of many is a prediction. A state's shares are as the DFT code divides it among the atoms, and another division would give other shares.", "zero_of_the_shifts": "The blank only adds HfO₂ to HfO₂, which should shift nothing, yet its vacuum step lies 0.26 ± 0.05 V from that of the stack with no layer, for an unknown cause. So the zero of these shifts is unsure by about that much, and those from the blank were mostly more negative than the measured ones. This layer's mean shift is negative from the blank and positive from the stack with no layer, so the calculation doesn't show which way it moves a threshold.", "threshold_shift_of_all_cells_V": {"mean": -0.036, "standard_error": 0.068, "cells": 126, "mean_from_the_stack_with_no_layer": 0.229}, "r2SCAN": {"vacuum_step_hafnia_less_silica_eV": -1.56, "slab_gap_eV": 3.366, "highest_filled_state_shares": {"O": 0.94, "Si": 0.0, "Hf": 0.02, "Nb": 0.01, "In": 0.02}, "lowest_empty_state_shares": {"O": 0.49, "Si": 0.05, "Hf": 0.01, "Nb": 0.12, "In": 0.33}, "threshold_shift_V": 0.458, "largest_force_left_eV_per_angstrom": 0.065, "dopants": {"In": {"effective_coordination_number": 3.95, "oxygen_bond_angstrom": 2.071, "share_of_its_oxygens_on_Si": 0.41, "share_of_its_oxygens_on_Hf": 0.71}, "Nb": {"effective_coordination_number": 4.5, "oxygen_bond_angstrom": 1.909, "share_of_its_oxygens_on_Si": 0.2, "share_of_its_oxygens_on_Hf": 0.75}}, "Si_O_Si_bridges": 39, "oxygens_on_one_Si": 18, "O_O_bonds": 0}, "structure_from_the_learned_potentials": {"cell_angstrom": [10.5, 10.5, 29.0], "elements": "O Si O Si O O Si Si O Si O Si O O O O Si O O O O Si Si O O O Si O O O O O Si O O O O Si O O O O Si O O Si Si Si O O O Si O O Si O O O O O O Si Si O O O O O Si Si Si Si O O O O O Hf O Hf O Hf O O O O Hf O O O Hf O O O Hf Hf O O O O O Hf O O O Hf O O O O O Hf Hf Hf Hf Hf Hf O O Hf O O O O Hf Hf O Hf O O Hf O Hf O O O O Hf Hf Hf O O O O O Nb O O In O In O O Nb Nb O O O O O O Nb O O In In O O", "tags": "110001111000001110101000011001101010100010010100000011001001111111111100121211121111221212211211111221221222122112122122212212122222111122121211111111111111111111111111", "positions_angstrom": [[1.552, 8.426, 11.319], [6.042, 2.33, 10.825], [5.775, 4.204, 5.36], [0.482, 7.724, 6.003], [7.397, 4.171, 7.37], [2.937, 3.668, 9.735], [6.778, 10.197, 11.451], [5.555, 4.042, 19.033], [4.104, 5.492, 11.876], [7.151, 4.893, 5.923], [1.87, 5.605, 8.239], [2.647, 4.184, 8.249], [4.549, 8.046, 6.261], [10.038, 4.964, 7.235], [6.801, 2.655, 9.441], [8.713, 5.559, 15.735], [6.096, 6.923, 9.67], [0.224, 9.252, 5.459], [7.554, 7.651, 9.518], [6.677, 8.81, 7.374], [4.507, 1.763, 10.595], [1.114, 0.074, 5.912], [10.056, 5.0, 5.604], [2.691, 8.866, 8.164], [0.391, 0.531, 7.28], [1.517, 5.344, 11.965], [2.88, 4.736, 12.656], [0.072, 7.45, 7.579], [1.223, 1.496, 5.13], [10.401, 6.037, 9.829], [9.908, 1.921, 12.051], [8.544, 4.627, 5.099], [3.053, 2.468, 10.815], [0.797, 4.043, 5.123], [2.932, 3.152, 12.274], [3.434, 2.932, 5.414], [6.786, 10.052, 9.809], [5.918, 7.465, 6.892], [4.088, 4.281, 7.514], [10.306, 6.548, 5.121], [7.395, 8.013, 17.875], [8.363, 1.619, 7.465], [0.286, 5.98, 8.259], [0.261, 3.591, 10.318], [2.669, 10.062, 5.965], [6.266, 6.896, 14.25], [9.507, 0.617, 8.087], [7.537, 9.067, 8.72], [5.611, 6.534, 8.184], [2.092, 7.518, 5.951], [8.942, 9.605, 8.192], [4.738, 3.371, 6.317], [6.983, 1.298, 11.645], [9.869, 1.174, 9.563], [7.131, 2.637, 7.854], [1.788, 3.089, 7.377], [9.429, 5.041, 12.118], [5.706, 2.26, 7.088], [6.842, 6.506, 5.955], [3.114, 4.904, 14.228], [4.974, 7.842, 10.394], [0.202, 2.005, 10.648], [5.679, 5.116, 11.831], [6.348, 5.556, 10.45], [5.906, 3.536, 11.877], [5.328, 10.009, 12.294], [5.822, 5.948, 15.504], [1.766, 1.471, 10.676], [1.206, 8.661, 12.868], [0.152, 5.025, 11.094], [1.808, 2.898, 5.739], [3.081, 8.616, 6.599], [5.702, 2.938, 15.413], [2.087, 8.965, 23.897], [9.165, 7.857, 19.722], [5.587, 8.963, 23.893], [3.314, 1.012, 14.358], [0.308, 6.63, 19.673], [9.063, 0.074, 20.37], [3.838, 2.566, 23.459], [7.735, 5.366, 18.161], [3.707, 1.245, 19.687], [3.056, 3.45, 16.697], [5.528, 4.376, 17.462], [3.84, 4.035, 22.068], [7.34, 4.034, 22.077], [3.885, 5.295, 16.058], [2.096, 6.522, 23.841], [0.336, 4.826, 18.322], [0.337, 4.038, 22.08], [7.337, 2.561, 23.464], [1.987, 7.753, 19.491], [5.578, 0.356, 20.164], [9.087, 6.521, 23.848], [8.928, 9.181, 13.864], [0.338, 0.926, 19.742], [6.819, 3.078, 19.349], [2.015, 9.935, 16.39], [5.712, 7.887, 19.899], [2.091, 3.714, 23.889], [7.341, 1.309, 21.877], [3.888, 6.977, 19.713], [3.846, 6.563, 21.883], [0.33, 1.312, 21.882], [7.734, 7.577, 14.263], [5.59, 5.152, 22.365], [0.335, 9.284, 22.083], [7.34, 6.562, 21.886], [7.546, 0.026, 18.158], [3.836, 9.283, 22.076], [9.085, 3.712, 23.897], [2.301, 4.093, 18.582], [7.202, 4.302, 16.081], [3.839, 7.814, 23.47], [2.122, 8.254, 17.317], [0.337, 7.817, 23.476], [9.087, 5.153, 22.373], [8.282, 0.557, 14.23], [5.589, 1.269, 23.829], [7.338, 7.814, 23.473], [3.836, 1.308, 21.877], [9.364, 2.452, 19.597], [7.34, 9.281, 22.079], [5.589, 6.519, 23.842], [7.509, 1.215, 19.752], [0.336, 2.565, 23.467], [5.597, 5.335, 20.072], [5.588, 10.397, 22.36], [0.34, 6.564, 21.891], [9.085, 8.965, 23.901], [2.086, 10.401, 22.366], [5.585, 3.711, 23.89], [4.327, 1.78, 16.002], [2.149, 0.042, 20.249], [10.494, 7.666, 13.446], [9.088, 5.32, 20.253], [2.086, 1.273, 23.834], [9.086, 10.401, 22.367], [7.424, 6.812, 19.634], [2.09, 5.154, 22.367], [0.103, 2.154, 14.833], [9.084, 1.27, 23.84], [2.051, 5.275, 20.259], [3.521, 5.704, 18.174], [4.147, 3.253, 19.42], [9.148, 8.911, 17.713], [5.102, 7.983, 14.093], [8.062, 3.546, 14.237], [5.756, 9.449, 18.225], [5.265, 10.372, 15.417], [3.042, 8.208, 10.003], [0.333, 10.032, 13.295], [4.422, 0.894, 17.845], [9.097, 2.127, 13.762], [9.066, 4.048, 18.574], [3.973, 8.448, 18.158], [8.515, 3.11, 17.089], [7.925, 9.33, 12.131], [2.615, 8.945, 13.654], [2.728, 6.898, 16.058], [1.804, 2.239, 19.107], [4.4, 9.751, 13.922], [10.36, 10.301, 18.2], [9.272, 9.16, 15.905], [1.344, 0.539, 14.867], [9.269, 5.901, 13.899], [0.145, 7.59, 17.712], [6.451, 5.848, 13.03]]}, "structure_after_r2SCAN": {"cell_angstrom": [10.5, 10.5, 29.0], "elements": "O Si O Si O O Si Si O Si O Si O O O O Si O O O O Si Si O O O Si O O O O O Si O O O O Si O O O O Si O O Si Si Si O O O Si O O Si O O O O O O Si Si O O O O O Si Si Si Si O O O O O Hf O Hf O Hf O O O O Hf O O O Hf O O O Hf Hf O O O O O Hf O O O Hf O O O O O Hf Hf Hf Hf Hf Hf O O Hf O O O O Hf Hf O Hf O O Hf O Hf O O O O Hf Hf Hf O O O O O Nb O O In O In O O Nb Nb O O O O O O Nb O O In In O O", "tags": "110001111000001110101000011001101010100010010100000011001001111111111100121211121111221212211211111221221222122112122122212212122222111122121211111111111111111111111111", "positions_angstrom": [[1.572, 8.37, 11.256], [6.058, 2.243, 10.804], [5.775, 4.204, 5.36], [0.482, 7.724, 6.003], [7.397, 4.171, 7.37], [2.962, 3.646, 9.721], [6.802, 10.115, 11.451], [5.863, 3.605, 18.981], [4.104, 5.403, 11.821], [7.151, 4.893, 5.923], [1.87, 5.605, 8.239], [2.647, 4.184, 8.249], [4.549, 8.046, 6.261], [10.038, 4.964, 7.235], [6.839, 2.609, 9.443], [8.873, 5.406, 15.706], [6.131, 6.889, 9.665], [0.224, 9.252, 5.459], [7.575, 7.636, 9.498], [6.677, 8.81, 7.374], [4.534, 1.676, 10.509], [1.114, 0.074, 5.912], [10.056, 5.0, 5.604], [2.691, 8.866, 8.164], [0.391, 0.531, 7.28], [1.517, 5.215, 11.993], [2.914, 4.605, 12.614], [0.072, 7.45, 7.579], [1.223, 1.496, 5.13], [10.421, 5.993, 9.829], [10.081, 1.818, 12.079], [8.544, 4.627, 5.099], [3.089, 2.392, 10.736], [0.797, 4.043, 5.123], [2.958, 3.025, 12.216], [3.434, 2.932, 5.414], [6.783, 10.025, 9.809], [5.918, 7.465, 6.892], [4.088, 4.281, 7.514], [10.306, 6.548, 5.121], [7.681, 7.622, 17.839], [8.363, 1.619, 7.465], [0.286, 5.98, 8.259], [0.287, 3.525, 10.284], [2.669, 10.062, 5.965], [6.333, 6.724, 14.257], [9.507, 0.617, 8.087], [7.537, 9.067, 8.72], [5.611, 6.534, 8.184], [2.092, 7.518, 5.951], [8.942, 9.605, 8.192], [4.738, 3.371, 6.317], [6.966, 1.214, 11.662], [9.85, 1.135, 9.578], [7.131, 2.637, 7.854], [1.788, 3.089, 7.377], [9.412, 4.976, 12.045], [5.706, 2.26, 7.088], [6.842, 6.506, 5.955], [3.22, 4.711, 14.178], [5.003, 7.783, 10.406], [0.257, 1.942, 10.618], [5.683, 5.034, 11.786], [6.378, 5.514, 10.43], [5.888, 3.456, 11.833], [5.345, 9.844, 12.232], [5.99, 5.74, 15.521], [1.81, 1.397, 10.552], [1.251, 8.55, 12.814], [0.167, 4.949, 11.067], [1.808, 2.898, 5.739], [3.081, 8.616, 6.599], [5.862, 2.813, 15.232], [2.412, 8.508, 23.811], [9.466, 7.409, 19.663], [5.913, 8.506, 23.806], [3.472, 0.805, 14.363], [0.609, 6.19, 19.585], [9.391, -0.361, 20.277], [4.163, 2.108, 23.373], [8.01, 4.98, 18.106], [4.025, 0.823, 19.589], [3.299, 3.113, 16.615], [5.806, 3.945, 17.42], [4.166, 3.578, 21.982], [7.665, 3.577, 21.991], [4.087, 4.978, 15.977], [2.421, 6.065, 23.755], [0.629, 4.383, 18.233], [0.662, 3.581, 21.994], [7.662, 2.104, 23.377], [2.266, 7.334, 19.461], [5.902, -0.089, 20.074], [9.412, 6.064, 23.762], [8.996, 9.023, 13.837], [0.673, 0.487, 19.652], [7.145, 2.658, 19.283], [2.38, 9.632, 16.357], [6.005, 7.449, 19.847], [2.416, 3.257, 23.802], [7.667, 0.852, 21.791], [4.171, 6.554, 19.649], [4.171, 6.106, 21.796], [0.655, 0.855, 21.796], [7.79, 7.426, 14.24], [5.915, 4.695, 22.279], [0.66, 8.826, 21.997], [7.666, 6.104, 21.8], [7.878, -0.377, 18.071], [4.161, 8.826, 21.99], [9.411, 3.255, 23.81], [2.596, 3.665, 18.508], [7.416, 4.08, 16.024], [4.164, 7.357, 23.383], [2.385, 7.95, 17.311], [0.662, 7.36, 23.39], [9.413, 4.696, 22.286], [8.441, 0.391, 14.295], [5.914, 0.812, 23.743], [7.663, 7.356, 23.387], [4.162, 0.851, 21.791], [9.68, 1.994, 19.421], [7.665, 8.824, 21.992], [5.914, 6.062, 23.756], [7.851, 0.791, 19.67], [0.661, 2.108, 23.381], [5.906, 4.892, 20.014], [5.914, 9.94, 22.274], [0.665, 6.107, 21.805], [9.411, 8.508, 23.815], [2.411, 9.944, 22.279], [5.91, 3.254, 23.803], [4.63, 1.533, 15.916], [2.475, -0.395, 20.155], [10.546, 7.538, 13.358], [9.4, 4.857, 20.166], [2.411, 0.816, 23.747], [9.411, 9.944, 22.28], [7.718, 6.389, 19.589], [2.416, 4.697, 22.28], [0.344, 1.9, 14.93], [9.409, 0.813, 23.754], [2.357, 4.843, 20.177], [3.8, 5.307, 18.1], [4.452, 2.83, 19.369], [9.431, 8.487, 17.646], [5.137, 7.78, 14.132], [8.347, 3.366, 14.212], [6.055, 9.058, 18.209], [5.547, 10.219, 15.231], [3.09, 8.183, 9.976], [0.4, 9.912, 13.306], [4.774, 0.556, 17.752], [9.361, 1.91, 13.83], [9.344, 3.631, 18.47], [4.242, 8.095, 18.156], [8.736, 2.8, 16.95], [7.958, 9.256, 12.129], [2.658, 8.797, 13.608], [2.968, 6.6, 16.062], [2.131, 1.796, 19.006], [4.493, 9.562, 13.881], [10.727, 9.834, 18.124], [9.502, 8.832, 15.856], [1.532, 0.243, 14.932], [9.365, 5.762, 13.853], [0.437, 7.173, 17.642], [6.456, 5.698, 13.022]]}, "run_times": ["melt and quench of 2 cells with the learned potential PET-MAD, 64 runs (168 atoms): 4,223 to 6,777 s each on 4 vCPUs (AMD EPYC).", "r²SCAN relaxation, 127 runs (168 atoms): 143 to 1,041 s each on 16 vCPUs (AMD EPYC, Intel Xeon).", "HSE06 single point, 4 runs (168 atoms): 606 to 761 s each on 16 vCPUs (AMD EPYC, Intel Xeon)."]}